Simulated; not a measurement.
{"what": "Decomposition of CH2CHC(O)CHCHCCH in the gas", "formula": "C7H6O", "about": "The first step by which one uncharged molecule falls into two, in the gas, which competes with atomic layer deposition. Routes of several steps, chains of radicals, reactions between molecules and those on surfaces weren't searched, and any of them can be far faster. The molecule is a precursor, a co-reactant or a possible by-product of a cycle that deposits a conductor, and may never have been made. Formulas show which atoms are joined, and no multiple bonds.", "method": {"program": "The DFT code, in Gaussian basis sets, with all electrons and scalar relativity (X2C), but for the values that are marked as in plane waves.", "search": "The learned potential OrbMol-v2 searched each species' shapes, conformers and spins. It also ranked the breaking of every bond outside a ring, and the usual eliminations, in which an atom or group moves through a ring of up to six to another that then leaves. It sought the saddles of up to six with low products. DFT followed the loss of each ligand from a metal, and what the potential found likeliest of the rest. Retro-ene steps, those that break two bonds of a ring, and most within one alkyl group weren't searched.", "structures": "The lowest few forms of each low spin, and the saddles, were relaxed in PBE0-D3(BJ), which also gave the harmonic vibrations. That used x2c-TZVPPall on C and H, and the energies' basis on other atoms.", "energies": "Single points on those structures, each with a search for lower electronic states, in x2c-TZVPPall (quadruple zeta from K on) with added diffuse functions, and with no counterpoise correction. Open shells are unrestricted, and so is a singlet where that lowers it. Each species has the spin that is lowest in ωB97M-V, which is the main method, and a saddle has the molecule's. ωB97M(2) is a double hybrid, which can fail badly for a partly filled d shell.", "CCSD(T)": "On restricted Hartree–Fock orbitals, in x2c-TZVPPall, plus MP2's change on going to x2c-QZVPPall with added diffuse functions. Hf to Hg instead have cc-pwCVTZ-PP and cc-pwCVQZ-PP, with core potentials. The valence is correlated, with any shells just under it. It isn't extrapolated to a complete basis.", "plane_waves": "Four functionals that are used on metals' surfaces are shown for comparison, and enter no rate. They are PAW single points on the same structures and spins, with 10 Å or more between periodic images, and cutoffs centred on 510 or 570 eV. RPBE has no dispersion, and optB88-vdW is close kin to rev-vdW-DF2, so their agreement shows little.", "thermal_terms": "An ideal gas of rigid rotors with unscaled harmonic vibrations, in one conformer. The entropy of modes under about 100 cm⁻¹ is damped by Grimme's formula. All the methods share these terms, and the spin–orbit shift.", "charges_and_bond_orders": "Intrinsic charges come from the DFT code's own form of intrinsic atomic orbitals, and bond orders are Wiberg–Mayer indices in similar orbitals.", "rates": "A channel with a saddle has transition-state theory's rate, with no tunnelling. One without is a rough ceiling, as no path was calculated: the equilibrium constant, times the rate at which its products would rejoin at every collision of hard spheres 5 Å across. That ceiling and kT/h cap every channel. A barrier to rejoining, a change of spin or the need to line up can make the real rate lower by powers of ten. Each is then slowed to 100 Pa of N2 by Lindemann and Hinshelwood's formula, with strong collisions and harmonic states. They're forward rates alone, and an error of 10 kJ/mol changes one 8-fold at 300 °C. The shared entropies' error can be tenfold too, and isn't in the spread."}, "check_against_measurements": "On 36 measured main-group bond enthalpies (nearly all to H, halogens or alkyls, and none of them to Ga or In), ωB97M-V is off by a mean of 10 kJ/mol (3.1%), and passes the marks that were set beforehand. Those had too few cases like this molecule's fastest channel to check it. Against 5 measured rates of silanes' and aluminium alkyls' eliminations at high pressure, the rates were off by a mean factor of 18.1 in ωB97M-V, 19.8 in PBE0-D3(BJ) and 86.0 in r²SCAN-D4. As free-energy barriers, in ωB97M-V, 8 differences between them of over 0.2 eV (0.68 on average) were 29% off, and 100% had the right sign. So ωB97M-V missed our pass mark (tenfold, with differences under 50% off and 85% right in sign). No transition metal's rate was checked, nor the slowing at low pressure.", "searched": {"starts_of_the_molecule": 52, "channels_ranked_by_the_learned_potential": 12, "saddles_sought": 0, "saddles_that_it_found": 0}, "doubts": ["A molecule with a ring or a multiple bond often falls apart fastest by a shift of hydrogen, a retro-ene step or its ring's opening, which the total lacks."], "channels": [{"reaction": "CH2CHC(O)CHCHCCH → CHCCHCHCO + CH2CH", "how": "a covalent bond breaks", "products_less_the_molecule": {"enthalpy_at_298_K_kJ_per_mol": {"ωB97M-V": 360.6, "PBE0-D3(BJ)": 348.7, "r²SCAN-D4": 326.7, "ωB97M(2)": 371.6, "CCSD(T)": 372.0}, "agreement": "They agree on its sign, and span 45 kJ/mol, or 13% of ωB97M-V's.", "the_same_in_plane_waves": {"rev-vdW-DF2": 345.0, "r²SCAN+rVV10": 328.8, "optB88-vdW": 341.2, "RPBE": 309.4}, "PBE0-D3(BJ)_entropy_at_298_K_and_1_bar_J_per_mol_K": 192}, "ceiling_on_the_forward_rate_at_300_°C": {"log10_per_s_in_100_Pa_of_N2": {"ωB97M-V": -12.7, "PBE0-D3(BJ)": -11.6, "r²SCAN-D4": -9.6, "ωB97M(2)": -13.7, "CCSD(T)": -13.8}, "in_ωB97M-V": {"at_high_pressure": {"log10_per_s": -12.7, "Arrhenius_energy_kJ_per_mol": 362, "log10_of_the_prefactor_per_s": 20.3}, "log10_of_the_share_of_10_Pa_of_this_reactant_that_this_step_alone_would_split_at_equilibrium": -9.3}}}, {"reaction": "CH2CHC(O)CHCHCCH → CH2CHCO + CHCHCCH", "how": "a covalent bond breaks", "products_less_the_molecule": {"enthalpy_at_298_K_kJ_per_mol": {"ωB97M-V": 399.2, "PBE0-D3(BJ)": 387.4, "r²SCAN-D4": 366.4, "ωB97M(2)": 408.5, "CCSD(T)": 406.4}, "agreement": "They agree on its sign, and span 42 kJ/mol, or 11% of ωB97M-V's.", "the_same_in_plane_waves": {"rev-vdW-DF2": 385.9, "r²SCAN+rVV10": 368.3, "optB88-vdW": 381.5, "RPBE": 346.9}, "PBE0-D3(BJ)_entropy_at_298_K_and_1_bar_J_per_mol_K": 196}, "ceiling_on_the_forward_rate_at_300_°C": {"log10_per_s_in_100_Pa_of_N2": {"ωB97M-V": -16.0, "PBE0-D3(BJ)": -14.9, "r²SCAN-D4": -13.0, "ωB97M(2)": -16.9, "CCSD(T)": -16.7}, "in_ωB97M-V": {"at_high_pressure": {"log10_per_s": -16.0, "Arrhenius_energy_kJ_per_mol": 402, "log10_of_the_prefactor_per_s": 20.6}, "log10_of_the_share_of_10_Pa_of_this_reactant_that_this_step_alone_would_split_at_equilibrium": -10.9}}}], "these_channels_together": {"conditions": "10 Pa of the vapour in 100 Pa of N2. In ωB97M-V at 300 °C the fastest is CH2CHC(O)CHCHCCH → CHCCHCHCO + CH2CH, which has only a ceiling. It's for single molecules, with no oligomer counted.", "fastest_of_them_at_300_°C": "the same in every method", "log10_of_the_ceiling_on_the_forward_rate_per_s": {"100 °C": {"ωB97M-V": -30.4, "PBE0-D3(BJ)": -28.7, "r²SCAN-D4": -25.7, "ωB97M(2)": -31.9, "CCSD(T)": -32.0}, "200 °C": {"ωB97M-V": -19.7, "PBE0-D3(BJ)": -18.4, "r²SCAN-D4": -16.0, "ωB97M(2)": -20.9, "CCSD(T)": -21.0}, "300 °C": {"ωB97M-V": -12.7, "PBE0-D3(BJ)": -11.6, "r²SCAN-D4": -9.6, "ωB97M(2)": -13.7, "CCSD(T)": -13.8}, "400 °C": {"ωB97M-V": -7.8, "PBE0-D3(BJ)": -6.9, "r²SCAN-D4": -5.2, "ωB97M(2)": -8.7, "CCSD(T)": -8.7}}, "spread_across_methods_in_powers_of_ten": {"100 °C": 6.3, "200 °C": 5.0, "300 °C": 4.1, "400 °C": 3.5}, "°C_at_which_the_ceiling_on_the_forward_rate_reaches_0.01_per_s": {"ωB97M-V": 575, "PBE0-D3(BJ)": 550, "r²SCAN-D4": 495, "ωB97M(2)": 600, "CCSD(T)": 605}, "°C_at_which_CH2CHC(O)CHCHCCH → CHCCHCHCO + CH2CH_alone_would_split_1%_of_10_Pa_of_its_reactant_at_equilibrium": {"ωB97M-V": 750, "PBE0-D3(BJ)": 715, "r²SCAN-D4": 655, "ωB97M(2)": 780, "CCSD(T)": 780}}, "species": [{"species": "CH2CHC(O)CHCHCCH", "spin_in_ωB97M-V": "singlet", "in_PBE0-D3(BJ)": {"bond_lengths_Å": {"C–H": [1.06, 1.08, 1.09], "C–C": [1.2, 1.33, 1.34, 1.41, 1.48], "C–O": [1.22]}, "dipole_moment_D": 2.55, "highest_filled_level_eV": -7.52, "orbital_gap_eV": 4.79, "zero_point_energy_kJ_per_mol": 275.0, "entropy_at_298_K_J_per_mol_K": 371, "atoms_Å": "C 0.000 0.000 0.000; H 0.423 0.056 0.974; C -0.476 -0.058 -1.104; C -1.048 -0.157 -2.387; H -1.657 -1.030 -2.605; C -0.893 0.752 -3.358; H -0.296 1.641 -3.196; C -1.538 0.556 -4.675; O -2.219 -0.421 -4.918; C -1.299 1.624 -5.677; H -0.679 2.463 -5.381; C -1.827 1.556 -6.894; H -2.444 0.708 -7.167; H -1.660 2.330 -7.632"}}, {"species": "CH2CH", "spin_in_ωB97M-V": "doublet", "in_PBE0-D3(BJ)": {"bond_lengths_Å": {"C–H": [1.08, 1.09], "C–C": [1.3]}, "atoms_Å": "C 0.000 0.000 0.000; H -0.295 -0.406 0.955; C 0.693 -0.365 -1.039; H 0.829 0.285 -1.900; H 1.172 -1.344 -1.094"}}, {"species": "CHCCHCHCO", "spin_in_ωB97M-V": "doublet", "in_PBE0-D3(BJ)": {"bond_lengths_Å": {"C–H": [1.06, 1.08], "C–C": [1.21, 1.33, 1.38, 1.42], "C–O": [1.15]}, "atoms_Å": "C 0.000 0.000 0.000; H 0.844 0.468 -0.445; C -0.959 -0.542 0.508; C -2.062 -1.142 1.086; H -2.028 -2.199 1.313; C -3.260 -0.447 1.409; H -4.096 -0.965 1.862; C -3.464 0.850 1.196; O -3.660 1.974 1.019"}}, {"species": "CH2CHCO", "spin_in_ωB97M-V": "doublet", "in_PBE0-D3(BJ)": {"bond_lengths_Å": {"C–H": [1.08, 1.09], "C–C": [1.33, 1.4], "C–O": [1.16]}, "atoms_Å": "C 0.000 0.000 0.000; H 0.009 -0.226 1.054; H 0.341 0.969 -0.331; C -0.454 -0.970 -0.908; H -0.795 -1.942 -0.563; C -0.521 -0.832 -2.233; O -0.584 -0.725 -3.385"}}, {"species": "CHCHCCH", "spin_in_ωB97M-V": "doublet", "in_PBE0-D3(BJ)": {"bond_lengths_Å": {"C–H": [1.06, 1.08, 1.09], "C–C": [1.2, 1.31, 1.42]}, "atoms_Å": "C 0.000 0.000 0.000; H 0.262 0.142 -1.021; C -0.298 -0.164 1.153; C -0.644 -0.341 2.521; H -0.444 0.494 3.191; C -1.180 -1.445 2.992; H -1.487 -2.405 2.609"}}], "relaxed_again_in_plane_waves": {"method": "From the same search, relaxed in rev-vdW-DF2 with the spin held, and with vibrations by finite differences. Its entropy is harmonic, at 1 bar, with softer modes raised to 50 cm⁻¹.", "species": [{"species": "CH2CHC(O)CHCHCCH", "in_rev-vdW-DF2": {"spin": "singlet", "entropy_at_298_K_J_per_mol_K": 381, "wavenumbers_cm⁻¹_(imaginary_as_negative)": "56 104 124 140 233 304 388 396 493 512 610 623 660 750 868 874 957 969 986 998 1052 1096 1248 1281 1294 1390 1571 1612 1670 2123 3038 3054 3067 3085 3150 3383"}}]}, "run_times": ["search over shapes, conformers and spins, with the learned potential OrbMol-v2, 5 runs (5 to 14 atoms): 22 to 48 s each on 4 vCPUs (AMD EPYC, Intel Xeon).", "rev-vdW-DF2 relaxations and vibrations in plane waves, in the DFT code, in which at least one calculation stopped for want of memory (14 atoms): 556 s on 8 vCPUs (AMD EPYC).", "rev-vdW-DF2 relaxations and vibrations in plane waves, in the DFT code (14 atoms): 1,214 s on 16 vCPUs (AMD EPYC).", "single points in four functionals in plane waves, in the DFT code, in which at least one calculation stopped for want of memory, 2 runs: 33 to 52 s each on 8 vCPUs (AMD EPYC).", "single points in four functionals in plane waves, in the DFT code, 2 runs (14 atoms): 119 to 263 s each on 16 vCPUs (AMD EPYC).", "PBE0-D3(BJ) relaxations and vibrations, in the DFT code (14 atoms): 59 s on 8 vCPUs (AMD EPYC).", "single points in four functionals, with PBE0's charges and bond orders, in the DFT code (14 atoms): 34 s on 8 vCPUs (AMD EPYC).", "survey of the ways to fall apart, with the learned potential OrbMol-v2 (14 atoms): 45 s on 4 vCPUs (AMD EPYC).", "CCSD(T) in a triple-zeta basis, and MP2 in a quadruple-zeta one, in the DFT code (14 atoms): 80 s on 16 vCPUs (AMD EPYC).", "PBE0-D3(BJ) relaxations and vibrations, in the DFT code, 4 runs (5 to 9 atoms): 36 to 82 s each on 4 vCPUs (AMD EPYC).", "single points in four functionals, with PBE0's charges and bond orders, in the DFT code, 4 runs (5 to 9 atoms): 16 to 60 s each on 4 vCPUs (AMD EPYC).", "CCSD(T) in a triple-zeta basis, and MP2 in a quadruple-zeta one, in the DFT code (5 atoms): 9 s on 4 vCPUs (AMD EPYC).", "single points in four functionals in plane waves, in the DFT code, 4 runs (5 to 9 atoms): 85 to 128 s each on 8 vCPUs (AMD EPYC).", "CCSD(T) in a triple-zeta basis, and MP2 in a quadruple-zeta one, in the DFT code, 3 runs (7 to 9 atoms): 29 to 148 s each on 8 vCPUs (AMD EPYC)."]}